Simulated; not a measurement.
{"formula": "Ba3Sr3Sb2N2", "space_group": "P6_3/mmc", "property": "point defect", "of": {"defect": "O on N's site"}, "method": {"name": "r²SCAN+rVV10 supercell at one k-point, searched from several starting structures in PBEsol, relaxed in VASP, given its energies by single points in our DFT code, corrected for its size, and set against HSE06's band edges", "program": "VASP 6.6.1 for the supercells' structures, with our DFT code for their energies, our DFT code for the band edges and the permittivity, and pydefect 0.10.1 for the correction", "known_error": "Twenty donors' levels were 0.15 eV from measured ones on average, but the seven deeper than 0.1 eV were 0.4 off and the worst 1.4; formation energies were 0.5 eV off for Schottky and Frenkel pairs, nearly all in halides, and a like calculation of neutral oxygen vacancies was 0.8 eV off. All those tests but the oxygen vacancies' had VASP's energies for the supercells, and not our DFT code's. The cells weren't relaxed again in our DFT code, which would usually change the energies only slightly."}, "notes": ["Charges from +1 to −1 were calculated, in a supercell of 60 atoms whose images lie 12.6 Å apart. There, at one mean-value k-point, away from Γ, VASP relaxed ten defect structures with PBEsol, and then, with r²SCAN+rVV10, the best at each charge that the defect held. A relaxation stops, often at its first step in the second functional, once it is predicted to gain under 4 meV more in the first or 8 meV in the second, and that gain is counted. One that runs out of steps may have up to 50 meV left. The size correction (after Kumagai and Oba) uses a static permittivity of 28 to 36 by axis.", "Only the nearest neighbours are listed, so longer bonds may be left out.", "The remaining notes are on the crystal's structure and ground state.", "Without spin–orbit coupling, a narrow gap in r²SCAN+rVV10 of a compound of Sb, Te, Hg or Tl can be too wide as well as too narrow."], "caution": "Some of these results are doubtful; see the notes after them.", "structure": {"cell": {"a": 7.428, "c": 12.553}, "sites": [["Ba", "6h", 0.8277, 0.6554, 0.25], ["Sr", "6g", 0.5, 0, 0], ["Sb", "2a", 0, 0, 0], ["Sb", "2c", "1/3", "2/3", 0.25], ["N", "4f", "1/3", "2/3", 0.6147]], "relaxed_in": "r²SCAN+rVV10", "starting_structure": "a calculated one from the Materials Project"}, "values": {"host_band_gap_eV": 1.34, "stable_charges": [1, 0], "further_charges_may_be_stable": true, "transition_levels": [{"charges": "+1/0", "above_valence_band_eV": 1.34, "below_conduction_band_eV": 0.01, "kind": "shallow donor"}], "formation_energy_with_fermi_level_at_valence_band_top_eV": {"+1": -0.91, "0": 0.43}, "formation_energy_with_fermi_level_in_mid_gap_eV": -0.23, "growth_for_these_energies": {"favours_the_defect": "most", "chemical_potentials_from_elements_at_0_K_eV": {"O": -6.01, "N": -2.12}, "in_equilibrium_with": ["the phases into which the crystal would decompose, in its place", "solid Ba₃SbN from the Materials Project", "solid Sr₃SbN from the Materials Project", "solid Ba₁₃Sr₂ from Alexandria", "solid SrO from the Materials Project", "solid Ba₂Sr₂Sb₂O from OQMD"]}}, "ground_state": {"method": "r²SCAN+rVV10", "program": "our DFT code", "energy_above_hull_meV_per_atom": 12, "magnetic_order": "none"}, "notes_on_the_results": {"notes": ["Aligned by the mean electrostatic potential, HSE06's valence-band top lies 0.32 eV below r²SCAN+rVV10's, and its conduction-band bottom 0.14 eV above r²SCAN+rVV10's, whose gap is 0.88 eV with the supercell's settings. These values leave out spin–orbit coupling, which narrows the ground state's gap by 0.06 eV. Unless it is said below, a deep level stays put while those edges move, so its depth changes by that edge's shift.", "The formation energies and levels are from single points in our DFT code with r²SCAN+rVV10, at the same k-point, on the structures that VASP relaxed: the perfect cell's and the defect's at a charge of +1. The elements' energies are our DFT code's too, as the chemical potentials are. The structures, the spins, the orbitals that decide which states count and the band masses are VASP's. So are r²SCAN's own gap and band edges above.", "The level (+1/0) is shallow: no deeper state of its electron was found by a search that began in PBEsol, and a hydrogen-like model with a calculated band mass of 0.46 free-electron masses binds it by under 0.01 eV.", "At a charge of +1, it has 3 Sr at 2.56 Å and 3 Ba at 2.80 Å, where N had 3 Sr at 2.58 Å and 3 Ba at 2.68 Å.", "These energies put the crystal 12 meV per atom above its competing phases of other formulas, which is within the functional's error, so it is taken as level with them, which narrows the chemical potentials' range or fixes them.", "At a charge of −1 the extra electrons spread widely from each of the search's usual starting structures that settled in PBEsol, whose conduction band lies too low. So four distorted starting structures were relaxed again at a k-point where that band lies 0.37 eV higher. None gave a settled structure with those electrons localised in the gap. A DX centre isn't ruled out.", "N₂ and O₂ are taken as no richer than at 1000 K and 1 bar, and all else is at 0 K. With the Fermi level less than 0.91 eV above the valence-band top its energy is below zero, so it would form until it had pushed the Fermi level back."]}, "run_times": {"this_property": ["Our DFT code, r²SCAN single point, 2 runs (20 atoms): 14 s (18 k-points) and 14 s (75 k-points) on 4 vCPUs (Intel Xeon 6975P-C).", "Our DFT code, r²SCAN single point with band energies, 2 runs (20 atoms, 75 k-points): 14 s (bands at 3 k-points) and 87 s (bands at 48 k-points) on 4 vCPUs (Intel Xeon).", "Our DFT code, HSE06 single point with band energies (20 atoms, 48 k-points, bands at 2 k-points): 4.2 min on 32 vCPUs (Intel Xeon).", "Our DFT code, r²SCAN single point with band energies (20 atoms, 48 k-points, bands at 4 k-points): 29 s on 4 vCPUs (Intel Xeon).", "Our DFT code, r²SCAN DFPT Γ-point phonons, permittivity and Born charges with their ground state (20 atoms, 75 k-points, further k-points of its own for the field's response): 6.2 min on 16 vCPUs (Intel Xeon).", "pydefect, finite-size charge corrections, 9 runs: 2 to 3 s each on 4 vCPUs, summing to 21 s.", "Our DFT code, r²SCAN+rVV10 single point, 2 runs (60 atoms, 1 k-point): 51 s and 67 s (charged cell) on 4 vCPUs (Intel Xeon).", "Our DFT code, r²SCAN+rVV10 single point with band energies (20 atoms, 48 k-points, bands at 4 k-points): 21 s on 4 vCPUs (Intel Xeon).", "Its runs, timed or not, include those on the perfect crystal, and any on an element, but not those behind its hull of competing phases."]}}